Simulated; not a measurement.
{"formula": "Bi4MgTe7", "space_group": "P-3m1", "property": "refractive index and optical absorption", "method": {"name": "r²SCAN with spin–orbit coupling, by independent particles, without excitons, local fields or phonons", "program": "dft"}, "notes": ["Optical spectrum by independent particles, in the DFT code with r²SCAN and spin–orbit coupling, on the structure that r²SCAN+rVV10 relaxed, without excitons, local fields or phonons. Each transition is smeared by 0.1 eV, which limits how well an onset is placed.", "The remaining notes are on the crystal's structure and ground state.", "The ground state's two gaps alone don't show whether spin–orbit coupling has inverted the bands.", "Without spin–orbit coupling, the gap in r²SCAN+rVV10 of a compound of Pb, Bi or Po can be far wider than the real one, as it is in PbTe and Bi₂Te₃.", "With spin–orbit coupling a gap in r²SCAN+rVV10 is usually too narrow, unless the bands are inverted, so it needn't be nearer the real one than the gap without."], "caution": "Some of these results are doubtful; see the notes after them.", "structure": {"cell": {"a": 4.366, "c": 24.413}, "sites": [["Bi", "2d", "1/3", "2/3", 0.152], ["Bi", "2d", "1/3", "2/3", 0.416], ["Mg", "1a", 0, 0, 0], ["Te", "1b", 0, 0, 0.5], ["Te", "2c", 0, 0, 0.2219], ["Te", "2d", "1/3", "2/3", 0.6547], ["Te", "2d", "1/3", "2/3", 0.9342]], "relaxed_in": "r²SCAN+rVV10", "starting_structure": "a calculated one, made by putting other elements into a structure from the Materials Project or the Crystallography Open Database and relaxing it with the learned potential PET-OMat"}, "values": {"refractive_index_at_589_nm": null, "onset_of_direct_absorption_at_1_per_μm_eV": null}, "ground_state": {"method": "r²SCAN+rVV10", "program": "dft", "energy_above_hull_meV_per_atom": 4, "magnetic_order": "none"}, "notes_on_the_results": {"notes": ["Since the spectrum couldn't be moved to HSE06's gap, none of the figures in these notes is given as a value.", "The coupling has inverted r²SCAN's bands, as their symmetry shows, so the gap has closed and opened again. A shift would move such a gap the wrong way. So the spectrum isn't moved to HSE06's gap. r²SCAN's least direct gap is 0.06 eV with the coupling and 0.85 without, and its band gap 0.06 and 0.85.", "Averaged over polarisations, absorption reaches 1 per μm (10⁴ cm⁻¹) at 0.11 eV, which is 0.05 eV above the band gap of 0.06 eV, and 10 per μm at 0.88 eV. At 589 nm (2.10 eV) it is 75 per μm.", "Some polarisation reaches 1 per μm at 0.09 eV, and at 0.45 eV all of them do, a spread of 0.36 eV. By axis, it is first reached at 0.09 eV across c and 0.45 eV along c.", "Up to 7 eV, the mean ε₂ has a peak of 33 at 1.7 eV.", "With the ions held, the mean permittivity is 47.74 in the static limit, for a long-wave index of 6.91 and a birefringence of 2.185. At 589 nm the mean refractive index is 3.96 (3.84 across c and 4.18 along c), with a birefringence of 0.339. That photon's energy lies above the direct gap, so the index there is the real part of a complex one, and can change fast with the wavelength. The mean index doesn't rise from 656 nm to 486, where it is 4.60 and 3.47, so it has no Abbe number.", "Sunlight (AM1.5G) offers 69.0 mA/cm² above the band gap of 0.06 eV, of which a film 500 nm thick on a mirror, with no reflection at its front, absorbs 68.7. With only the radiative loss of a perfect absorber with that gap, the film's efficiency would be 0.1%.", "Without the coupling, by the same functional and shift, absorption would reach 1 per μm at 1.07 eV, which is 0.22 eV above its band gap of 0.85 eV; at 589 nm the absorption would be 72 per μm and the index 6.14; the film's efficiency would be 23.8%.", "Local fields would lower the index and the absorption most for light polarised perpendicular to its layers. With the coupling the unshifted direct gap is under 0.15 eV. In this sum one k-point at so narrow a gap stands for its whole cell of the mesh, or is missed, so the absorption near the edge and the permittivity can be out several times over."], "on_the_method": {"known_error": "Our tests don't cover a spectrum that fails its checks."}}, "run_times": {"this_property": ["r²SCAN single point, 2 runs (12 atoms): 6 s (27 k-points) and 50 s (144 k-points) on 4 vCPUs (AMD EPYC).", "r²SCAN single point with band energies, 2 runs (12 atoms, 98 k-points): 11 s (bands at 3 k-points) and 15 s (bands at 38 k-points) on 4 vCPUs (Intel Xeon 6975P-C).", "HSE06 single point with band energies (12 atoms, 36 k-points, bands at 3 k-points): 45 s on 16 vCPUs (Intel Xeon).", "r²SCAN+SOC single point with band energies (12 atoms, 36 k-points, with a search for the band edges over many further k-points): 34 s on 16 vCPUs (AMD EPYC).", "r²SCAN+SOC ground state and band symmetries (12 atoms, 72 k-points): 99 s on 16 vCPUs (AMD EPYC).", "r²SCAN+SOC single point with independent-particle optics (12 atoms, 98 k-points, 2,646-point k-mesh for the optics, 140 empty bands): 38 min on 32 vCPUs (AMD EPYC).", "r²SCAN single point with independent-particle optics (12 atoms, 98 k-points, 2,646-point k-mesh for the optics, 70 empty bands): 3.6 min on 16 vCPUs (AMD EPYC).", "r²SCAN single point with independent-particle optics (12 atoms, 144 k-points, 70 empty bands): 9.0 min on 4 vCPUs (AMD EPYC).", "Together these used 23 vCPU-hours."]}}